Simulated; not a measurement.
{"series": "A molecule breaks one of a surface atom's bonds (the etchant: HF; the surface: Ge(110), with one H on each top Ge atom; the site: 1; the bond: to *Ge (a back bond); the atom's end groups: F₃; the atom's bonds to the solid: 1; the earlier steps: 2 × HF)", "what_changes": "the proton's relay", "about": "These values are gathered from the members' own records, and the series may have further members that aren't given here. A pair of members is compared in the methods that have both. The methods disagree on it if two put it in opposite orders, each by more than any stated margin, and it's otherwise too close to tell if one is within that margin. Signs are counted likewise. A percentage is null where the mean size is within the margin. Agreement between methods doesn't show that they're right.", "quantities": [{"quantity": "the adsorption energy, in eV", "methods_and_checks": ["Plane-wave PAW DFT on slabs in VASP 6.6.1, with no zero-point terms. A learned potential proposed the structures, r²SCAN+rVV10 converged them, and any other method is a single point on those. Where 17 saddles from the same search were set against experiments, mostly for small molecules on silicon and metals, r²SCAN+rVV10's energy from the gas was off by 0.38 eV on average (70% of their mean size), and too low in 16. Against seven measured activation energies of eliminations from silanes, halodisilanes and germanes in the gas, r²SCAN+rVV10 with zero-point terms was off by 0.18 eV on average (8%), and missed our mark on the changes between like reactions (0.28 eV off, or about 100% of their mean size). On those molecules ωB97M-V (7%) and CCSD(T) (5%) met our marks. The highest step of one atom's removal didn't predict the measured activation energies of eight whole etches of Si and SiO₂, and missed our mark. Three of those, all by halogens or their atoms, had a stage for which no path to a stable product was found, and the other five were off by 0.8 eV on average (about 80%). These checks, and any counts of repeated searches, are from calculations in our DFT code, another code. The quickest 26 of 28 steps that were searched afresh in both codes had the same sort of outcome, though in one a search found only a part of the path. Their r²SCAN+rVV10 barriers and other energies differed by a mean 0.018 eV (under 2%), and by at most 0.05 eV but for two reaction energies (0.13 and 0.28 eV), whose searches probably found different products. The other 2 weren't compared. RPBE has no dispersion term, so can put a state that dispersion binds, as it does a large adsorbed molecule, far too high. The methods' agreement is therefore also counted without it."], "members": [{"member": "HF", "note": "Its own record lists a doubt. Its path starts with one bond already parted, for which no saddle was located. Earlier steps left its group in a pit, and the value includes the relief of any strain there.", "r²SCAN+rVV10": -0.79, "HSE06-D3(BJ)": -0.71, "rev-vdW-DF2": -0.77, "RPBE": -0.44}, {"member": "H₂O", "note": "Its own record lists a doubt. Earlier steps left its group in a pit, and the value includes the relief of any strain there.", "r²SCAN+rVV10": -0.94, "HSE06-D3(BJ)": -0.84, "rev-vdW-DF2": -0.91, "RPBE": -0.49}, {"member": "none", "note": "Earlier steps left its group in a pit, and the value includes the relief of any strain there.", "r²SCAN+rVV10": -0.36, "HSE06-D3(BJ)": -0.32, "rev-vdW-DF2": -0.32, "RPBE": -0.14}], "agreement": {"margin": 0.03, "all methods but RPBE": {"on_each_member's_sign": {"agree": 3, "disagree": 0}, "on_each_pair's_order": {"agree": 3, "disagree": 0}}, "all methods": {"on_each_member's_sign": {"agree": 3, "disagree": 0}, "on_each_pair's_order": {"agree": 3, "disagree": 0}}, "HSE06-D3(BJ) against r²SCAN+rVV10": {"on_each_member's_sign": {"agree": 3, "disagree": 0}, "on_each_pair's_order": {"agree": 3, "disagree": 0}, "mean_difference": 0.0733, "mean_absolute_difference_as_percent_of_the_mean_size": 10.5, "mean_absolute_difference_in_changes_between_members_as_percent_of_their_mean_size": 10.3}, "rev-vdW-DF2 against r²SCAN+rVV10": {"on_each_member's_sign": {"agree": 3, "disagree": 0}, "on_each_pair's_order": {"agree": 3, "disagree": 0}, "mean_difference": 0.03, "mean_absolute_difference_as_percent_of_the_mean_size": 4.3, "mean_absolute_difference_in_changes_between_members_as_percent_of_their_mean_size": 3.4}, "RPBE against r²SCAN+rVV10": {"on_each_member's_sign": {"agree": 3, "disagree": 0}, "on_each_pair's_order": {"agree": 3, "disagree": 0}, "mean_difference": 0.34, "mean_absolute_difference_as_percent_of_the_mean_size": 48.8, "mean_absolute_difference_in_changes_between_members_as_percent_of_their_mean_size": 39.7}}}, {"quantity": "the reaction energy, in eV", "methods_and_checks": ["Plane-wave PAW DFT on slabs in VASP 6.6.1, with no zero-point terms. A learned potential proposed the structures, r²SCAN+rVV10 converged them, and any other method is a single point on those. Where 17 saddles from the same search were set against experiments, mostly for small molecules on silicon and metals, r²SCAN+rVV10's energy from the gas was off by 0.38 eV on average (70% of their mean size), and too low in 16. Against seven measured activation energies of eliminations from silanes, halodisilanes and germanes in the gas, r²SCAN+rVV10 with zero-point terms was off by 0.18 eV on average (8%), and missed our mark on the changes between like reactions (0.28 eV off, or about 100% of their mean size). On those molecules ωB97M-V (7%) and CCSD(T) (5%) met our marks. The highest step of one atom's removal didn't predict the measured activation energies of eight whole etches of Si and SiO₂, and missed our mark. Three of those, all by halogens or their atoms, had a stage for which no path to a stable product was found, and the other five were off by 0.8 eV on average (about 80%). These checks, and any counts of repeated searches, are from calculations in our DFT code, another code. The quickest 26 of 28 steps that were searched afresh in both codes had the same sort of outcome, though in one a search found only a part of the path. Their r²SCAN+rVV10 barriers and other energies differed by a mean 0.018 eV (under 2%), and by at most 0.05 eV but for two reaction energies (0.13 and 0.28 eV), whose searches probably found different products. The other 2 weren't compared. RPBE has no dispersion term, so can put a state that dispersion binds, as it does a large adsorbed molecule, far too high. The methods' agreement is therefore also counted without it. A relay comes back unchanged, so it can't change this energy. Any differences here only show which forms of the surface and the product each case's search found."], "members": [{"member": "HF", "note": "Its own record lists a doubt. Earlier steps left its group in a pit, and the value includes the relief of any strain there.", "r²SCAN+rVV10": -0.3, "HSE06-D3(BJ)": -0.29, "rev-vdW-DF2": -0.26, "RPBE": -1.19}, {"member": "H₂O", "note": "Its own record lists a doubt. Earlier steps left its group in a pit, and the value includes the relief of any strain there.", "r²SCAN+rVV10": -0.3, "HSE06-D3(BJ)": -0.28, "rev-vdW-DF2": -0.26, "RPBE": -1.2}, {"member": "none", "note": "Earlier steps left its group in a pit, and the value includes the relief of any strain there.", "r²SCAN+rVV10": -0.3, "HSE06-D3(BJ)": -0.28, "rev-vdW-DF2": -0.26, "RPBE": -1.2}], "agreement": {"margin": 0.03, "all methods but RPBE": {"on_each_member's_sign": {"agree": 3, "disagree": 0}, "on_each_pair's_order": {"agree": 0, "disagree": 0, "too_close_to_tell": 3}}, "all methods": {"on_each_member's_sign": {"agree": 3, "disagree": 0}, "on_each_pair's_order": {"agree": 0, "disagree": 0, "too_close_to_tell": 3}}, "HSE06-D3(BJ) against r²SCAN+rVV10": {"on_each_member's_sign": {"agree": 3, "disagree": 0}, "on_each_pair's_order": {"agree": 0, "disagree": 0, "too_close_to_tell": 3}, "mean_difference": 0.0167, "mean_absolute_difference_as_percent_of_the_mean_size": 5.6, "mean_absolute_difference_in_changes_between_members_as_percent_of_their_mean_size": null}, "rev-vdW-DF2 against r²SCAN+rVV10": {"on_each_member's_sign": {"agree": 3, "disagree": 0}, "on_each_pair's_order": {"agree": 0, "disagree": 0, "too_close_to_tell": 3}, "mean_difference": 0.04, "mean_absolute_difference_as_percent_of_the_mean_size": 13.3, "mean_absolute_difference_in_changes_between_members_as_percent_of_their_mean_size": null}, "RPBE against r²SCAN+rVV10": {"on_each_member's_sign": {"agree": 3, "disagree": 0}, "on_each_pair's_order": {"agree": 0, "disagree": 0, "too_close_to_tell": 3}, "mean_difference": -0.897, "mean_absolute_difference_as_percent_of_the_mean_size": 298.9, "mean_absolute_difference_in_changes_between_members_as_percent_of_their_mean_size": null}}}]}